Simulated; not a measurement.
{"formula": "Sr2PtCu2", "space_group": "Immm", "property": "Bader charges", "method": {"name": "r²SCAN, with Bader's analysis of the density", "program": "our DFT code", "known_error": "In our tests on over 100 crystals, our DFT code's and VASP's mean charges of an element differed by 0.01 e in the median, and by about 0.3 e at most, in perchlorates, where our DFT code's match a calculation with all the electrons."}, "notes": ["A Bader charge is not an oxidation state: in a salt it's usually smaller, and in an alloy it also counts how the atoms share the space.", "Our own script averages the atoms' charges, and gives any maximum of the density on a bond between two like atoms of a non-metal or metalloid to those atoms.", "Electrons between the atoms, as in an electride, count as an atom's unless the density has a maximum there.", "The values leave out spin–orbit coupling."], "structure": {"cell": {"a": 4.685, "b": 5.081, "c": 9.416}, "sites": [["Sr", "4i", 0, 0, 0.3116], ["Pt", "2b", 0, 0.5, 0.5], ["Cu", "4g", 0, 0.244, 0]], "relaxed_in": "r²SCAN", "starting_structure": "a calculated one from the Alexandria database"}, "values": {"mean_charges_e": {"Sr": 1.28, "Pt": -1.54, "Cu": -0.52}, "mean_basin_volumes_Å3": {"Sr": 19.8, "Pt": 31.6, "Cu": 20.4}}, "ground_state": {"method": "r²SCAN", "program": "our DFT code", "energy_above_hull_meV_per_atom": 66, "magnetic_order": "none"}, "run_times": {"this_property": ["Our DFT code, r²SCAN single point with Bader charges (5 atoms, 784 k-points): 12 s on 4 vCPUs (AMD EPYC)."]}}